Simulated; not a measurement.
{"formula": "Ba4Ta2O9", "space_group": "P6_3/m", "property": "doping limits", "method": {"name": "r²SCAN supercells of the charged native defects, at one k-point, corrected for their size, and set against HSE06's band edges", "program": "VASP 6.6.1, with our DFT code for the band edges and the permittivity, and pydefect 0.10.1 for the correction", "known_error": "Where two crystals' limits differed by 0.75 eV or more, the one with the lower value had reached the higher measured carrier density in 26 of 26 p-type pairs, mostly against three oxides, and 36 of 47 n-type ones, and in wide gaps the limits can be too hopeful by 0.7 eV or more."}, "notes": ["The limits are from vacancies of Ba, Ta and O; interstitial Ba, Ta and O; the antisites O on Ba, O on Ta, Ba on O, Ta on O and Ta on Ba. Net charges are in brackets, with any spin. With its electrons paired, each is taken at its usual charges, or, if it has none, at growing charges of both signs, up to one that is too great for it, and beyond 4 only as far as its ions' full charges lead. Unpaired electrons are tried where one of those states has a level for them. A listed state needn't be the defect's stable one anywhere in the gap, and at a high charge may include carriers that the host traps beside it. The supercell has 90 atoms, and its images lie 10.6 Å apart. There, at one mean-value k-point, away from Γ, VASP relaxed 105 defect structures with PBEsol, and then, with r²SCAN, each defect's best at each charge that it held. A relaxation stops, often at its first step in the second functional, once it is predicted to gain under 4 meV more in the first or 8 meV in the second, and that gain is counted. One that runs out of steps may have up to 50 meV left. The size correction (after Kumagai and Oba) uses a static permittivity of 13.6 to 18.7 by axis.", "A limit is the Fermi level at which the first of these native defects costs nothing, and says nothing of whether a dopant dissolves or is shallow.", "The remaining notes are on the crystal's structure and ground state.", "In a wide-gap oxide of Ti, V, Nb, Ta, Mo or W, the gap in r²SCAN is typically 0 to 15% below the measured edge of absorption, by our tests."], "structure": {"cell": {"a": 6.095, "c": 16.528}, "sites": [["Ba", "2a", 0, 0, 0.25], ["Ba", "2b", 0, 0, 0], ["Ba", "4f", "1/3", "2/3", 0.1336], ["Ta", "4f", "1/3", "2/3", 0.6596], ["O", "6h", 0.4738, 0.046, 0.25], ["O", "12i", 0.1089, 0.3562, 0.6084]], "relaxed_in": "r²SCAN", "starting_structure": "a calculated one from the Materials Project"}, "values": {"host_band_gap_eV": 5.59, "p_type_limit_above_valence_band_eV": null, "n_type_limit_below_conduction_band_eV": null, "growth_for_these_limits": "the best for each doping"}, "ground_state": {"method": "r²SCAN", "program": "our DFT code", "energy_above_hull_meV_per_atom": 0, "magnetic_order": "none"}, "notes_on_the_results": {"notes": ["Aligned by the mean electrostatic potential, HSE06's valence-band top lies 0.73 eV below r²SCAN's, and its conduction-band bottom 0.30 eV above r²SCAN's, whose gap is 4.55 eV with the supercell's settings. These values leave out spin–orbit coupling, which hardly changes the ground state's gap. HSE06 can make a gap this wide too narrow, and both limits too hopeful. In our tests the limits were up to 0.7 eV too hopeful in main-group oxides and nitrides, and the gaps fell shortest in salts, while those of titanates and a tantalate were about right. The chemical potentials are bounded by the crystal's competing phases, calculated in our DFT code with r²SCAN at 0 K, and by O₂ at 1000 K and 1 bar, with free energies from CODATA and the NIST-JANAF tables. Any lower form of its own formula is ignored.", "p-type limit: not settled, since the whole cell rearranged around one form of the O vacancy (2+), Ta on O (7+) and one form of Ta on Ba (3+), which might pin first. The structures that did settle put it at 0.99 eV or more, counted from the valence-band top into the gap. With the Fermi level at that value, Ba on O (4+) and the O vacancy (2+) cost nothing. This is with chemical potentials, counted from the elements at 0 K, of −4.52 eV for Ba, −10.25 eV for Ta and −1.10 eV for O, in equilibrium with O₂ gas at 1000 K and 1 bar.", "In that growth, with the Fermi level at the valence-band top, the formation energies, in the order in which the donors would pin it, are −3.97 eV for Ba on O (4+), −1.99 eV for the O vacancy (2+), −1.13 eV for interstitial Ba (2+), −0.85 eV for Ba on O (3+, spin 1/2), −0.11 eV for Ta on Ba (3+), 1.07 eV for O on Ba (4+), 1.61 eV for O on Ba (3+, spin 1/2), 1.97 eV for O on Ta (2+, spin 3/2), 4.49 eV for Ta on O (4+, spin 1/2), 1.19 eV for the O vacancy (+, spin 1/2), 2.78 eV for Ba on O (2+), 3.37 eV for Ta on Ba (2+, spin 1/2), 8.66 eV for Ta on O (3+, spin 1), 2.94 eV for O on Ta (+, spin 1), 3.18 eV for interstitial Ba (+, spin 1/2), 12.30 eV for Ta on O (2+, spin 1/2), 7.53 eV for Ba on O (+, spin 1/2) and 17.42 eV for Ta on O (+). For interstitial Ta (5+), O on Ba (2+), a lower form of Ta on O (+), a lower form of Ta on O (3+, spin 1) and Ta on O (5+) there is only a rough estimate from PBEsol, by which each would pin the Fermi level later. Ba on O (4+) has 4 O at 2.38 to 2.69 Å, where O had 2 Ta at 2.15 Å, 3 Ba at 2.76 to 2.79 Å and 2 O at 2.80 Å (of which 3 Ba are now 3.42 to 3.56 Å away and 2 Ta are now 3.54 Å away), and lies 1.5 Å off the site, and 2 Ba atoms have moved 1.5 Å away from the defect's site.", "n-type limit: not settled, since the whole cell rearranged around O on Ba (4−), which might pin first. The structures that did settle put it at 0.55 eV or more, counted from the conduction-band bottom into the gap. With the Fermi level at that value, interstitial O (2−) costs nothing. This is with chemical potentials, counted from the elements at 0 K, of −0.24 eV for Ba, 0.00 eV for Ta and −5.28 eV for O, in equilibrium with elemental Ta and solid BaO from the Materials Project.", "In that growth, with the Fermi level at the conduction-band bottom, the formation energies, in the order in which the acceptors would pin it, are −1.09 eV for interstitial O (2−), −0.68 eV for the Ba vacancy (2−), −0.57 eV for the Ta vacancy (5−), 2.52 eV for the Ta vacancy (4−, spin 1/2), 2.14 eV for O on Ba (3−, spin 1/2), 3.97 eV for O on Ta (5−), 6.53 eV for O on Ta (4−, spin 1/2), 2.31 eV for interstitial O (−, spin 1/2), 4.74 eV for O on Ba (2−), 7.31 eV for Ta on O (3−), 9.65 eV for O on Ta (3−), 6.81 eV for Ta on O (2−, spin 1/2), 4.34 eV for the Ba vacancy (−, spin 1/2), 4.43 eV for Ta on O (−), 12.70 eV for O on Ta (2−, spin 1/2), 8.85 eV for O on Ba (−, spin 1/2) and 15.52 eV for O on Ta (−). Where a defect costs more at a greater charge, by these energies it never takes that charge with the Fermi level in the gap. For Ba on O (2−), Ba on O (4−) and a lower form of Ta on O (3−) there is only a rough estimate from PBEsol, by which each would pin the Fermi level later. Interstitial O (2−) has 1 Ta at 1.93 Å and 1 Ba at 2.66 Å.", "O on Ta (3+) is left out, since it doesn't hold that charge here, and takes electrons from the valence band or from distant atoms. O on Ta (7−) is left out, since it doesn't hold that charge here, and gives electrons to the conduction band or to distant atoms. Whether a defect holds a charge was tested only in PBEsol or r²SCAN, so a state that is left out might be held with the Fermi level between r²SCAN's band edge and HSE06's. One of the runs for each of O on Ba (2+), O on Ba (4+), O on Ta (+, spin 1), Ta on O (3+, spin 1), Ta on O (5+), Ta on O (7+), O on Ba (2−), O on Ba (4−), O on Ta (7−) and O on Ta (4−, spin 1/2) gave no usable energy, so a cheaper form may have been missed. A hole or an electron in a wide orbital that is made of a band's own states is taken to move with that band's edge from r²SCAN to HSE06. The formation energies above include that change, which is 0.73 eV for the Ba vacancy (−, spin 1/2) and 0.61 eV for Ta on O (3−).", "The remaining notes are on the crystal's structure and ground state.", "The crystal's relaxation began in space group P2_1/c with 60 atoms in the primitive cell, and ended within 0.03 Å of the higher symmetry of space group P6_3/m."]}, "run_times": {"this_property": ["Our DFT code, HSE06 single point with band energies (30 atoms, 18 k-points, bands at 1 k-point): 2.2 min on 16 vCPUs (AMD EPYC).", "Our DFT code, r²SCAN single point with band energies (30 atoms, 50 k-points, bands at 4 k-points): 20 s on 4 vCPUs (AMD EPYC).", "Our DFT code, r²SCAN DFPT Γ-point phonons, permittivity and Born charges with their ground state (30 atoms, 32 k-points, further k-points of its own for the field's response): 2.1 min on 16 vCPUs (AMD EPYC).", "pydefect, finite-size charge corrections, 127 runs: 2 to 5 s each on 4 vCPUs, summing to 6.2 min.", "Its runs, timed or not, include those on the perfect crystal, and any on an element, but not those behind its hull of competing phases."]}}